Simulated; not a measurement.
{"material": "Hf0.5Zr0.5O2 with Al on 12.5% of the cation sites and Nb on 12.5% of the cation sites, stress-free", "series": ["Hf0.5Zr0.5O2 with n Al on cation sites and n Nb on cation sites, in a cell of 32 formula units, stress-free: the number n changes", "Fluorite oxides with 4 Al on cation sites and 4 Nb on cation sites, in a cell of 32 formula units, stress-free: the host changes", "Hf0.5Zr0.5O2 with 4 X on cation sites and 4 Nb on cation sites, in a cell of 32 formula units, stress-free: the element X changes"], "method": "Plane-wave PAW DFT in our DFT code, with static nuclei, in a neutral periodic cell of 32 formula units, Hf12Zr12Al4Nb4O64. Structures were searched with the learned potential PET-MAD, which also proposed the steps, and relaxed on r²SCAN+rVV10's forces at the k-point (¼, ¼, ¼). Values in r²SCAN, PBEsol and LDA are each relaxed again in that functional, on its own lattice, and HSE06's are single points on the r²SCAN+rVV10 structures. Energies, gaps and charges are taken on four k-points that include Γ, after a search for lower electronic states, which also tries spin in the main method, and in the others if the gap is narrow. A gap is between the last filled and the first empty level there, a defect's included. The smooth cutoff is centred at 570 eV, or 510 eV in HSE06. The cell's edges are free and its angles held. The polar phase's long axis is a, its polar and spacer layers alternate along b, and its polar axis is c. Space groups are those of the pure oxides. The starting state was tested for a plateau by relaxing its atoms further, towards 0.001 eV/Å, and then its cell if they moved, and any fall of over 0.5 meV per formula unit was kept. The reversed states and any minimum on a route weren't tested so. The cations are in one fixed quasi-random arrangement. Coordinations are Hoppe's effective ones, with their weighted bond lengths. The dopants' and vacancies' sites aren't searched again in the reversed state, so it can differ in energy. Uniform reversal is a climbing elastic band on which the rows of anions along c are held in step, as is the ions' net shift along a and b. The atoms are otherwise free. A barrier is its top over the starting state. That top wasn't tested for a second unstable direction, so a lower way may lie beside it. The polarisation is half the charge that a reversal moves along c, by Berry phases. Those phases, and the images' and the reversed state's energies, are at (¼, ¼, ¼). The steepest slope is the field along c at which the band's own path would run downhill throughout. Nothing is relaxed in a field, so it only estimates the intrinsic coercive field. Real films switch by nuclei and moving walls, at lower fields. The free path holds no atoms, and its barrier depends on the cell's size. It was searched with PET-MAD, on which its way between the saddles rests. The other methods have only the saddle that is highest in the main one.", "known_errors": ["The checks against measurements give mean differences, for r²SCAN+rVV10 unless another method is named. Our marks were set beforehand. A value's is in brackets, and changes between compositions or stresses have to be within 50% of their size, with 80% going the right way.", "The polarisation by the tetragonal route, against spontaneous ones inferred from Y-doped HfO2 films: 12% off on 3 values (mark 20%). This met our marks.", "That polarisation, against √3 times the remanent one of (111) HfO2 films with Ce, Y or Zr: 2.1 times as large on 5 values (mark 20%); the changes are 46% off; 2 of 2 go the right way. This missed our marks. A remanent value counts only the part of a film that is polar and switches.", "The steepest slope of a uniform reversal's energy against its polarisation, on the route where it's least, against the coercive fields along c of (111) HfO2 films with Ce, Y or Zr: 7.7 times as large on 5 values (mark 50%). This missed our marks. Films switch by nuclei and moving walls.", "Barriers have no measured values. Other dopants weren't checked, nor the effects of vacancies or strain.", "VASP's r²SCAN+rVV10 differs by 4% on 22 barriers (of 74 meV per formula unit on average).", "In undoped crystals, on 24 barriers (of 106 meV per formula unit on average), the differences from the RPA are 5% for r²SCAN+rVV10, 7% for r²SCAN, 5% for PBEsol, 9% for LDA and 12% for HSE06.", "The free path is searched twice, the second time harder, and the lower sound one is kept. ", "Our DFT code warns that the Berry phases' mesh is coarse, but 2×2×4 k-points changed 15 polarisations by 0.3% at most.", "Another quasi-random arrangement of the dopants changed 48 uniform barriers by 11% on average, and 37 meV per formula unit at most."], "doubts": ["Some of these results are doubtful; see the notes after them."], "starting_state": {"r²SCAN+rVV10": {"a_b_c_A": [5.291, 4.957, 5.025], "volume_per_cation_site_A3": 32.95, "by_element": {"Al": {"coordination": 5.4, "bond_A": 1.929, "bader_charge_e": 2.6}, "Hf": {"coordination": 6.4, "bond_A": 2.112, "bader_charge_e": 2.73}, "Zr": {"coordination": 6.3, "bond_A": 2.122, "bader_charge_e": 2.69}, "Nb": {"coordination": 5.9, "bond_A": 2.011, "bader_charge_e": 2.87}, "O": {"coordination": 3.1, "bond_A": 2.075, "bader_charge_e": -1.36}}, "mean_anion_shifts_from_fluorite_A": {"tetragonal_along_a": 0.414, "polar_along_c": 0.213, "antipolar_along_c": 0.276}}, "gap_eV": {"r²SCAN+rVV10": 3.47, "HSE06": 4.59}}, "uniform_reversal": {"by the tetragonal structure": {"motion": "The threefold oxygens go back through their fluorite sites, and the same layers end polar.", "no_band_to_a_reversed_state": "In r²SCAN+rVV10 the reversed state relaxed to a structure nearer to the Pbcn phase. It ended 0.34 Å rms from the pure Pbcn phase, with 3 atoms over 0.7 Å from its sites, and 47% of the way to the polar phase.", "HSE06_along_the_band": {"about": "The r²SCAN+rVV10 top is image 3, where the start is 0. HSE06 was run on each inner image whose r²SCAN+rVV10 energy over the start is positive and exceeds 80% of HSE06's at that top, and its highest counts as its top. Its own path wasn't relaxed.", "energy_by_image_meV_per_formula_unit": {"2": 3.8, "3": 6.4, "4": 5.2, "5": 2.1, "the band's end": 0.7}}, "r²SCAN+rVV10": {"tetragonal_minimum": "a distorted one, in which only 54% of the Hf and Zr that could have eight bonds keep them", "anions'_mean_travel_against_the_cations_A": 0.175, "effective_charge_of_an_anion_over_that_travel_e": -1.9, "images": {"charge_switched_uC_per_cm2": [0.0, 6.5, 12.6, 19.2, 23.8, 28.4, 32.5], "energy_meV_per_formula_unit": [0.0, 3.6, 10.4, 14.0, 12.4, 8.3, 5.7], "largest_force_left_eV_per_A": 0.03}}, "top": {"r²SCAN+rVV10": {"a_b_c_A": [5.31, 4.983, 5.033], "volume_per_cation_site_A3": 33.29, "by_element": {"Al": {"coordination": 4.7, "bond_A": 1.88, "bader_charge_e": 2.59}, "Hf": {"coordination": 6.0, "bond_A": 2.099, "bader_charge_e": 2.73}, "Zr": {"coordination": 6.0, "bond_A": 2.111, "bader_charge_e": 2.69}, "Nb": {"coordination": 5.5, "bond_A": 1.986, "bader_charge_e": 2.87}, "O": {"coordination": 2.8, "bond_A": 2.053, "bader_charge_e": -1.36}}, "mean_anion_shifts_from_fluorite_A": {"tetragonal_along_a": 0.413, "polar_along_c": 0.11, "antipolar_along_c": 0.19}}, "gap_eV": {"r²SCAN+rVV10": 3.7, "HSE06": 4.82}}}, "with the layers changing roles": {"motion": "The spacer layers turn polar as the polar ones turn into spacers. Halfway is the Pbcn structure, or the tetragonal one where the antipolar shift vanishes.", "barrier_meV_per_formula_unit": {"r²SCAN+rVV10": 26.0, "PBEsol": 29.7}, "HSE06_along_the_band": {"about": "The r²SCAN+rVV10 top is image 9, where the start is 0. HSE06 was run on each inner image whose r²SCAN+rVV10 energy over the start is positive and exceeds 80% of HSE06's at that top, and its highest counts as its top. Its own path wasn't relaxed.", "energy_by_image_meV_per_formula_unit": {"1": -2.2, "2": -2.7, "3": -8.3, "4": -16.4, "5": -22.7, "6": -26.1, "7": -21.6, "8": -11.6, "9": 0.3, "10": 5.7, "11": 6.2, "the band's end": 10.0}}, "another_way": "In r²SCAN+rVV10 this band keeps an antipolar shift halfway, as the Pbcn structure does. A second band to the same state, begun by the tetragonal structure, has a barrier of 33.6 meV per formula unit.", "polarisation_uC_per_cm2": {"r²SCAN+rVV10": 37.8, "r²SCAN": 30.9, "PBEsol": 39.9, "LDA": 46.4}, "steepest_slope_as_a_field_there_and_back_MV_per_cm": {"r²SCAN+rVV10": [5.2, 5.1], "r²SCAN": [8.1, 5.2], "PBEsol": [5.9, 5.8]}, "reversed_state's_energy_meV_per_formula_unit": {"r²SCAN+rVV10": 8.9, "r²SCAN": 7.2, "PBEsol": 9.1, "LDA": 10.7}, "no_field": "In LDA the band takes another way, or is too irregular for one.", "antipolar_shift_near_halfway_A": {"r²SCAN+rVV10": 0.35, "r²SCAN": 0.36, "PBEsol": 0.35, "LDA": 0.0}, "r²SCAN+rVV10": {"anions'_mean_travel_against_the_cations_A": 0.401, "effective_charge_of_an_anion_over_that_travel_e": -1.94, "images": {"charge_switched_uC_per_cm2": [0.0, 8.8, 17.5, 25.2, 31.2, 35.3, 36.1, 39.0, 43.8, 50.1, 57.8, 66.5, 75.6], "energy_meV_per_formula_unit": [0.0, 5.5, 14.5, 19.0, 18.8, 17.7, 17.8, 18.5, 22.9, 26.2, 22.5, 13.6, 8.9], "largest_force_left_eV_per_A": 0.04}}, "top": {"r²SCAN+rVV10": {"a_b_c_A": [5.48, 4.931, 5.059], "volume_per_cation_site_A3": 34.18, "by_element": {"Al": {"coordination": 5.6, "bond_A": 1.936, "bader_charge_e": 2.6}, "Hf": {"coordination": 5.6, "bond_A": 2.073, "bader_charge_e": 2.73}, "Zr": {"coordination": 5.7, "bond_A": 2.093, "bader_charge_e": 2.69}, "Nb": {"coordination": 5.4, "bond_A": 1.979, "bader_charge_e": 2.89}, "O": {"coordination": 2.8, "bond_A": 2.047, "bader_charge_e": -1.36}}, "mean_anion_shifts_from_fluorite_A": {"tetragonal_along_a": 0.502, "polar_along_c": -0.06, "antipolar_along_c": 0.312}}, "gap_eV": {"r²SCAN+rVV10": 3.7, "HSE06": 4.81}}}, "across the cation planes": {"motion": "The threefold oxygens go on through a plane of cations, by the Pbcm structure. That moves charge the opposite way to the other two routes.", "no_band_to_a_reversed_state": "In r²SCAN+rVV10 the reversed state relaxed to a structure nearer to the tetragonal phase. It ended 0.35 Å rms from the pure tetragonal phase, with 2 atoms over 0.7 Å from its sites, and 20% of the way to the polar phase."}}, "lowest_free_path_found": {"search": "PET-MAD relaxed 6 paths, towards 1 reversed state. The one that was kept, by its r²SCAN+rVV10 top, began as the route with the layers changing roles, taken as a moving front. It has 1 high summit in PET-MAD, of which r²SCAN+rVV10 refined 1.", "barrier_meV_per_formula_unit": null}, "changes": {"from": "Hf0.5Zr0.5O2, stress-free", "the barrier to uniform reversal with the layers changing roles, in meV per formula unit": {"methods_agree_on_the_sign": "yes among these, but there is no value in LDA"}}, "r²SCAN+rVV10_structure_at_the_top_with_the_layers_changing_roles": {"cell_A": [[10.961, 0.0, 0.0], [0.0, 9.863, 0.0], [0.0, 0.0, 10.119]], "fractional_positions": {"Al": "0.0352 0.9994 0.0107; 0.4690 0.2558 0.2814; 0.5426 0.4893 0.5109; 0.7908 0.7621 0.0134", "Hf": "0.0236 0.9969 0.5196; 0.9792 0.2470 0.7700; 0.0173 0.5013 0.5130; 0.9691 0.7628 0.2556; 0.2854 0.2584 0.5160; 0.2672 0.7555 0.5200; 0.4779 0.2616 0.7758; 0.5271 0.4968 0.0318; 0.4759 0.7488 0.2727; 0.7207 0.9871 0.7853; 0.7758 0.2427 0.0122; 0.7720 0.2447 0.5125", "Zr": "0.9779 0.2375 0.2583; 0.0131 0.4945 0.0201; 0.9806 0.7663 0.7786; 0.2292 0.9984 0.2663; 0.2342 0.0046 0.7688; 0.2723 0.2581 0.0334; 0.2172 0.4921 0.7675; 0.2717 0.7520 0.0076; 0.5088 0.0013 0.0239; 0.5212 0.0089 0.5128; 0.7194 0.9947 0.2633; 0.7728 0.7554 0.5228", "Nb": "0.2209 0.5055 0.2682; 0.4760 0.7365 0.7539; 0.7221 0.4995 0.2650; 0.7264 0.4990 0.7669", "O": "0.1672 0.1104 0.1059; 0.0811 0.1116 0.3621; 0.1761 0.1119 0.6066; 0.0709 0.0994 0.8566; 0.0914 0.3765 0.1669; 0.1745 0.3919 0.4152; 0.0790 0.3786 0.6606; 0.1517 0.3663 0.9132; 0.1730 0.6085 0.1104; 0.0668 0.6082 0.3452; 0.1733 0.6052 0.6017; 0.0725 0.6104 0.8626; 0.0737 0.8916 0.1582; 0.1553 0.8715 0.4086; 0.0969 0.8710 0.6594; 0.1565 0.8786 0.9132; 0.4287 0.1592 0.1233; 0.3326 0.1473 0.3550; 0.4193 0.1359 0.6232; 0.3320 0.1378 0.8777; 0.3346 0.3867 0.1870; 0.4372 0.3656 0.4326; 0.3312 0.3638 0.6800; 0.4096 0.3812 0.9270; 0.4235 0.6434 0.1067; 0.3158 0.6413 0.3515; 0.4338 0.6345 0.5985; 0.3233 0.6426 0.8441; 0.3366 0.8827 0.1474; 0.4017 0.8777 0.4095; 0.3410 0.8671 0.6635; 0.4163 0.8645 0.8997; 0.6714 0.1092 0.1024; 0.5756 0.1310 0.3626; 0.6735 0.1049 0.6111; 0.5757 0.1085 0.8603; 0.5788 0.3788 0.1887; 0.6795 0.4003 0.4270; 0.5791 0.3917 0.6680; 0.6602 0.3817 0.9129; 0.6773 0.6109 0.1132; 0.5719 0.6051 0.3644; 0.6750 0.6060 0.6145; 0.5663 0.6098 0.8537; 0.5690 0.8911 0.1802; 0.6543 0.8771 0.4208; 0.5858 0.8675 0.6750; 0.6709 0.8705 0.9390; 0.9268 0.1335 0.0893; 0.8259 0.1396 0.3499; 0.9258 0.1484 0.6008; 0.8213 0.1466 0.8443; 0.8335 0.3808 0.1606; 0.9214 0.3636 0.4110; 0.8270 0.3824 0.6631; 0.9039 0.3790 0.9057; 0.9194 0.6510 0.0901; 0.8197 0.6322 0.3537; 0.9254 0.6478 0.6072; 0.8088 0.6449 0.8545; 0.8141 0.8529 0.1697; 0.9066 0.8763 0.4128; 0.8417 0.8817 0.6680; 0.9141 0.8806 0.9297"}}, "notes_on_the_results": {"doubts": ["On the route with the layers changing roles none of HSE06's inner points lies above the end, so it's given no barrier.", "In LDA the band with the layers changing roles settled on another way than in r²SCAN+rVV10, so its top (34.4 meV per formula unit) isn't counted as this route's barrier.", "The structure found as the free path's top lies no higher than an end of its path in r²SCAN+rVV10 (6.9 meV per formula unit) and HSE06 (6.2 meV per formula unit), so no barrier is given.", "r²SCAN+rVV10 found no saddle near the free path's top, which was only relaxed across PET-MAD's path, and wasn't relaxed in other functionals.", "The free path's top lies at 0.38 eV a cell in PET-MAD and 0.22 in r²SCAN+rVV10, where an atom has moved 0.78 Å from the path. So the search is a poor guide here, and it wasn't tested that this saddle still joins the two states."]}, "run_times": ["tighter r²SCAN+rVV10 relaxations of the phases in our DFT code, 14 runs (96 atoms): 63 to 171 s each on 8 vCPUs (AMD EPYC, Intel Xeon).", "one route's r²SCAN+rVV10 relaxations and elastic bands in our DFT code, with starts and steps from PET-MAD, 4 runs (96 atoms): 693 to 6,296 s each on 8 vCPUs (AMD EPYC, Intel Xeon).", "a search for paths with PET-MAD, and its r²SCAN+rVV10 saddles in our DFT code, 2 runs (96 atoms): 317 to 1,054 s each on 16 vCPUs (AMD EPYC).", "r²SCAN+rVV10 single points in our DFT code, with a search for lower electronic states and Bader charges (96 atoms): 844 s on 16 vCPUs (AMD EPYC).", "the phases, bands and saddle relaxed again in r²SCAN, in our DFT code, with steps from PET-MAD (96 atoms): 632 s on 8 vCPUs (AMD EPYC).", "tighter r²SCAN relaxations of the phases in our DFT code (96 atoms): 263 s on 8 vCPUs (AMD EPYC).", "r²SCAN single points in our DFT code, with a search for lower electronic states (96 atoms): 179 s on 16 vCPUs (AMD EPYC).", "the phases, bands and saddle relaxed again in PBEsol, in our DFT code, with steps from PET-MAD (96 atoms): 471 s on 8 vCPUs (AMD EPYC).", "tighter PBEsol relaxations of the phases in our DFT code (96 atoms): 146 s on 8 vCPUs (AMD EPYC).", "PBEsol single points in our DFT code, with a search for lower electronic states (96 atoms): 68 s on 16 vCPUs (Intel Xeon).", "the phases, bands and saddle relaxed again in LDA, in our DFT code, with steps from PET-MAD (96 atoms): 1,249 s on 8 vCPUs (AMD EPYC).", "tighter LDA relaxations of the phases in our DFT code (96 atoms): 427 s on 8 vCPUs (Intel Xeon).", "LDA single points in our DFT code, with a search for lower electronic states (96 atoms): 45 s on 16 vCPUs (AMD EPYC).", "HSE06 single points in our DFT code, with a search for lower electronic states (96 atoms): 54 s on one H200.", "r²SCAN+rVV10 single points in our DFT code, with a search for lower electronic states and Berry phases (96 atoms): 725 s on 16 vCPUs (AMD EPYC).", "r²SCAN single points in our DFT code, with a search for lower electronic states and Berry phases (96 atoms): 286 s on 16 vCPUs (AMD EPYC).", "PBEsol single points in our DFT code, with a search for lower electronic states and Berry phases (96 atoms): 110 s on 16 vCPUs (AMD EPYC).", "LDA single points in our DFT code, with a search for lower electronic states and Berry phases (96 atoms): 181 s on 16 vCPUs (AMD EPYC).", "r²SCAN+rVV10 single points in our DFT code, with a search for lower electronic states, 3 runs (96 atoms): 92 to 118 s each on 16 vCPUs (AMD EPYC).", "HSE06 single points in our DFT code, with a search for lower electronic states, 4 runs (96 atoms): 16 to 96 s each on one H100."]}